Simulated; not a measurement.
{"formula": "Mg2V4O9", "space_group": "C2/c", "property": "magnetic ground state among collinear orders", "method": {"name": "r²SCAN+U (U = 1 eV on V)", "program": "dft", "known_error": "On oxides and halides with a U in our tests, it told rightly whether a magnet has a net moment or is an antiferromagnet in 158 of 184, missed measured ordered moments by 0.3 μB on average, and gave an order to 10 of 11 that really have none. Its competing phases and elements may have used one too. Put on one zero, their energies agreed within 0.13 meV per atom in nine of ten, but about one magnetic run in fifty ended in another state."}, "notes": ["The moments are spins alone, and a site's is that within a sphere whose radius is about 0.4 of its atom's shortest bond.", "A label such as V1 counts that element's sites, in the structure's order.", "The polarisation is averaged over about 0.1 eV."], "caution": "Some of these results are doubtful; see the notes after them.", "structure": {"cell": {"a": 8.721, "b": 4.981, "c": 13.719, "beta": 90.66}, "sites": [["Mg", "8f", 0.0012, -0.0075, 0.3526], ["V", "8f", 0.1666, 0.4865, 0.0178], ["V", "8f", 0.1665, 0.5087, 0.8134], ["O", "4e", 0, 0.3135, 0.25], ["O", "8f", 0.0169, 0.3646, 0.9186], ["O", "8f", 0.1609, 0.1694, 0.7504], ["O", "8f", 0.1719, 0.2009, 0.4198], ["O", "8f", 0.1828, 0.1642, 0.0844]], "relaxed_in": "r²SCAN+U (U = 1 eV on V)", "starting_structure": "a calculated one from the Alexandria database"}, "values": {"magnetic_order": "ferromagnetic", "kind_of_order_is_decided_in_this_method": true, "net_moment_μB_per_formula_unit": 6.0, "magnetisation_T": 0.47, "site_moments_μB": {"V1": 1.14, "V2": 1.24, "O1": -0.08, "O3": -0.04, "O5": -0.05}, "spin_polarisation_at_fermi_level_percent": 100, "whole_band_gap_of_the_insulating_spin_eV": 4.07, "list_of_orders": [{"order": "parallel spins", "energy_meV_per_magnetic_atom": 0}, {"order": "spins opposed in half of the V1–V2 pairs at 2.81 Å, none of the V1–V1 pairs at 2.81 Å, none at 2.94 Å, none of the V2–V2 pairs at 3.37 Å, half of the V1–V2 pairs at 3.67 Å, half at 3.70 Å and half at 3.74 Å", "energy_meV_per_magnetic_atom": 10.9}, {"order": "spins opposed in all of the V1–V2 pairs at 2.81 Å, none of the V1–V1 pairs at 2.81 Å, none at 2.94 Å, none of the V2–V2 pairs at 3.37 Å, all of the V1–V2 pairs at 3.67 Å, all at 3.70 Å and all at 3.74 Å", "energy_meV_per_magnetic_atom": 19.8}]}, "ground_state": {"method": "r²SCAN+U", "program": "dft", "energy_above_hull_meV_per_atom": 43}, "notes_on_the_results": {"notes": ["By their coarse meshes of k-points, the list's energies can be several meV off.", "This is the lowest state found from 19 collinear starts. The list's distances and energies, per V, are from rougher runs with fewer k-points, on the structure relaxed from parallel spins. The list leaves out further states, from +26 up.", "The electrons with a U may settle in several states, and this is the lowest that a search found in this cell.", "It is a half-metal, with its gap in the minority spin.", "The crystal comes out as a metal with its U, which suits insulators: a U favours moments, and an order of charges or orbitals that would open a gap can be missed."]}}